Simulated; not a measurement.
{"formula": "SrNi2Bi2", "space_group": "I4/mmm", "property": "band gap", "method": {"name": "HSE06, without phonons or spin–orbit coupling, but for the values that name the coupling", "program": "dft", "known_error": "In our tests HSE06 closed several narrow gaps, of up to 0.3 eV, and an optical one of 0.75 eV. A zero can also be false where the real crystal has a lower symmetry."}, "caution": "The crystal's structure or ground state is in some doubt; see the notes after the results.", "structure": {"cell": {"a": 4.578, "c": 11.202}, "sites": [["Sr", "2a", 0, 0, 0], ["Ni", "4d", 0, 0.5, 0.25], ["Bi", "4e", 0, 0, 0.3567]], "relaxed_in": "r²SCAN", "starting_structure": "a calculated one from the Alexandria database"}, "values": {"band_gap_eV": 0.0, "band_gap_with_spin_orbit_eV": 0.0}, "ground_state": {"method": "r²SCAN", "program": "dft", "energy_above_hull_meV_per_atom": 138, "band_gap_eV": 0.0, "band_gap_with_spin_orbit_eV": 0.0, "magnetic_order": "none"}, "notes_on_the_results": {"notes": ["When HSE06 is made self-consistent with spin–orbit coupling, there is still no gap.", "The remaining notes are on the crystal's structure and ground state.", "Another structure of this formula, one built by analogy with a form of SrPd₂Bi₂, in space group P2_1/m, lies 24 meV per atom below the crystal."]}, "run_times": {"this_property": ["HSE06 single point with band energies (5 atoms, 147 k-points, bands at 7 k-points): 18 s on 16 vCPUs (Intel Xeon).", "r²SCAN+SOC single point with band energies (5 atoms, 200 k-points, with a search for the band edges over many further k-points): 12 s on 16 vCPUs (Intel Xeon).", "HSE06+SOC single point with band energies (5 atoms, 147 k-points, bands at 3 k-points): 2.4 min on 16 vCPUs (Intel Xeon).", "Together these used 47 vCPU-minutes."]}}